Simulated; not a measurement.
{"formula": "Cs2TlPbBr6", "space_group": "P2_1/c", "property": "Bader charges", "method": {"name": "r²SCAN+rVV10, with Bader's analysis of the density", "program": "our DFT code", "known_error": "In our tests on over 100 crystals, our DFT code's and VASP's mean charges of an element differed by 0.01 e in the median, and by about 0.3 e at most, in perchlorates, where our DFT code's match a calculation with all the electrons."}, "notes": ["A Bader charge is not an oxidation state: in a salt it's usually smaller, and in an alloy it also counts how the atoms share the space.", "Our own script averages the atoms' charges, and gives any maximum of the density on a bond between two like atoms of a non-metal or metalloid to those atoms.", "Electrons between the atoms, as in an electride, count as an atom's unless the density has a maximum there.", "The values leave out spin–orbit coupling."], "caution": "The crystal's structure or ground state is in some doubt; see the notes after the results.", "structure": {"cell": {"a": 7.983, "b": 8.291, "c": 14.079, "beta": 124.4}, "sites": [["Cs", "4e", 0.2325, 0.0565, 0.7501], ["Tl", "2a", 0, 0, 0], ["Pb", "2d", 0.5, 0, 0.5], ["Br", "4e", 0.1723, 0.2028, 0.4709], ["Br", "4e", 0.2712, 0.7048, 0.472], ["Br", "4e", 0.3031, 0.0008, 0.2503]], "relaxed_in": "r²SCAN+rVV10", "starting_structure": "a calculated one from the Alexandria database"}, "values": {"mean_charges_e": {"Cs": 0.87, "Tl": 0.86, "Pb": 1.19, "Br": -0.63}, "mean_basin_volumes_Å3": {"Cs": 41.1, "Tl": 24.5, "Pb": 23.7, "Br": 41.7}}, "ground_state": {"method": "r²SCAN+rVV10", "program": "our DFT code", "energy_above_hull_meV_per_atom": 41, "magnetic_order": "none"}, "notes_on_the_results": {"notes": ["The remaining notes are on the crystal's structure and ground state.", "In our runs, under 1% of the halogen-rich crystals that began from a measured structure were metals without moments. So the real crystal may distort, split its valences or take moments, and have a gap, though HSE06 seldom opened one in such a metal's own structure."]}, "run_times": {"this_property": ["Our DFT code, r²SCAN+rVV10 single point with Bader charges (20 atoms, 120 k-points): 53 s on 16 vCPUs (Intel Xeon)."]}}